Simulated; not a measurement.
{"title": "First ligand exchange, on hydroxylated monoclinic HfO₂(-111), with 2.3 terminal OH and 2.3 bridging OH per nm²: BCl₃ binds at O–H and loses Cl as HCl", "sort": "first ligand exchange", "process": "Steps of this sort occur in a precursor's half-cycle of atomic layer deposition. These molecules and this surface are one of many combinations that were calculated for comparison, and need not be a working process.", "equation": "O–H* + BCl₃ → O–BCl₂* + HCl", "notation": "A star marks what is bound to the surface.", "surface": "hydroxylated monoclinic HfO₂(-111), with 2.3 terminal OH and 2.3 bridging OH per nm²", "molecules": ["BCl₃, boron trichloride", "HCl, hydrogen chloride"], "series": [{"series": "on several surfaces: BCl₃ binds at X–H and loses Cl as HCl", "what_changes": "the surface", "here": "hydroxylated monoclinic HfO₂(-111), with 2.3 terminal OH and 2.3 bridging OH per nm²"}, {"series": "on hydroxylated monoclinic HfO₂(-111), with 2.3 terminal OH and 2.3 bridging OH per nm²: MCl₃ binds at O–H and loses Cl as HCl", "what_changes": "the central atom M", "here": "B"}, {"series": "on hydroxylated monoclinic HfO₂(-111), with 2.3 terminal OH and 2.3 bridging OH per nm²: BL₃ binds at O–H and loses L as HL", "what_changes": "the ligand L", "here": "Cl"}, {"series": "on hydroxylated monoclinic HfO₂(-111), with 2.3 terminal OH and 2.3 bridging OH per nm²: BCl₃ loses one Cl after another, the first as it arrives from the gas", "what_changes": "the number of ligands already lost", "here": 0}], "method": {"slab": "The slab was cut from the bulk crystal, with 3 trilayers, of which the lowest is held. Water was split on it, at places that were sought with the learned potential PET-MAD and ranked in r²SCAN+rVV10. Its back has the same ending, which is held too. The cell has r²SCAN+rVV10's own lattice constants. A terminal OH can lean over to bridge two Hf at almost no change of energy, so an adsorbate can move it. On the like face of ZrO₂ every OH is bridging. For this record DFT relaxed all but the 45 held atoms of the slab's 126 (Hf₃₆H₁₂O₇₈), in a periodic cell of 11.87 by 12.09 Å at 114° (1.31 nm²) that is 27.5 Å high. Any DFT that went into making the slab beforehand, as for its lattice constants, was done in our DFT code, another plane-wave PAW code.", "dft": "Plane-wave PAW DFT in VASP 6.6.1, with a cutoff of 500 eV, the Γ point alone, Gaussian smearing of 0.01 eV and a dipole correction. Each gas is one molecule in a box, at the same cutoff. The PAW datasets are VASP's B_GW, Cl_h, H_GW, Hf_sv_GW and O_GW_new, whose projectors are applied in real space on slabs. Structures were converged on r²SCAN+rVV10's own forces, to 0.03 eV/Å unless a doubt says otherwise, by our optimiser, in which a learned potential only chooses the next point. Each energy is then a single point from a fresh start, with its total moment held at a whole number. Where a closed shell on a slab had orbitals that polarise easily, or a narrow gap, a start with opposed moments was tried too, and a triplet if that won, if the gap was narrow or, in r²SCAN+rVV10, if one atom had filled and empty levels close together. A molecule with a small gap was tried at other total moments. Other methods began from r²SCAN+rVV10's moments, and on a slab kept an open shell's total. The lowest state is given, and that search can miss a lower one. The values in HSE06-D3(BJ), rev-vdW-DF2 and RPBE are such single points on r²SCAN+rVV10's structures, and not those methods' own minima or saddles. RPBE has no dispersion term, so can put a state that dispersion binds, as it does a large adsorbed molecule, far too high. The values on a finer k-mesh are single points on the same structures. Short launches in RPBE start each run, seed its spins, and print the charges of r²SCAN+rVV10's orbitals, which they then hold still. Their energies and forces, of which VASP can warn, aren't used.", "search": "Paths were searched with the potential PET-MAD (PET-MAD-S 1.6, learned from r²SCAN without spin), with D3(BJ) added. From 16 choices of reacting atoms it relaxed 220 poses with the bonds half made, tried to climb from 39 of them to saddles, and drove the bonds from 20 other starts, and found 16 paths, repeats included. The choices were of these sorts: at an OH bonded to one Hf, with that group's own hydrogen; at an OH bonded to two Hf, with that group's own hydrogen; at an OH bonded to two Hf, with the proton of a neighbour, an OH bonded to one Hf; at an OH bonded to one Hf, with the proton of a neighbour, an OH bonded to two Hf; at an O atom bonded to three Hf, with the proton of a neighbour, an OH bonded to two Hf; at an O atom bonded to three Hf, with the proton of a neighbour, an OH bonded to one Hf. A second learned potential made 141 further searches for saddles and relaxed 200 poses of the adsorbed gas. 4 of the lowest paths were then tried in DFT. The record gives one that runs downhill from the gas if there is one, and otherwise the lowest, preferring those without side reactions. Each saddle has a negative curvature in DFT, and was followed down on both sides. A lower path, or another reaction altogether, may exist. Any barrier between the gas and the path's start wasn't searched for in DFT.", "zero_point_terms": "They are harmonic, from the vibrations of 9 atoms at and around the reacting bonds, with all the others held. Each is for r²SCAN+rVV10's own states, and needn't suit a method whose value is between others. DFT's are from central differences of 0.03 Å, which soften the turning of an X–H, so that a free H₂'s or HF's reads up to about 200i cm⁻¹. "}, "known_errors": ["This sort of step missed our check against measurements. Against 4 measured apparent activation energies, of silanes with silica's OH and of water with Al–CH₃, with zero-point terms added, r²SCAN+rVV10 was off by 0.27 eV on average (31% of their mean size), and too low in 2. On the same structures the error was 0.26 eV (30%) in HSE06-D3(BJ), 0.28 eV (33%) in rev-vdW-DF2, 0.48 eV (56%) in RPBE. Of 5 differences over 0.3 eV between those cases, r²SCAN+rVV10 had the right sign in 3, and was off by 0.45 eV (55%) on average. One reference was measured in supercritical CO₂, and one is our slope through two measured rates. No barrier of a metal precursor, or on a nitride, was checked. As a rough test of energies, one molecule's ligand exchanges in r²SCAN+rVV10 released this share of a whole cycle's measured heat, which includes the film's condensation: 72% for Al₂O₃. These checks, and any counts of repeated searches, are from calculations in our DFT code, another code. On our DFT code's structures for 81 cases, VASP's barriers and energies differed from that code's by a mean 0.016 eV in r²SCAN+rVV10 (1.4% of their mean size), by 0.009 eV or less in HSE06-D3(BJ) and RPBE (under 1%), and by 0.031 eV in rev-vdW-DF2 (3%). In the 38 quickest of 64 cases that were repeated whole, r²SCAN+rVV10's values differed by a median 0.013 eV (1%). But three of those searches ended with another path or site, and had values up to fourfold, or 1.5 eV, apart.", "In 97 random steps of this kind, searched with one potential, a second search with twice the tries found a path more than 0.1 eV lower, or one with no barrier, in 16, where barriers averaged 0.9 eV. Three slower ones hadn't ended, and neither search can find a mechanism that wasn't among its routes.", "In our DFT code, a finer k-mesh moved barriers and reaction energies by under 0.01 eV on average (under 1%), and by 0.17 eV at most.", "Energies are electronic ones, extrapolated to no smearing, with no zero-point, thermal or entropy terms and no spin–orbit coupling. They hold for this slab and coverage, and the slab's size wasn't varied for this case."], "doubts": ["Some of these results are doubtful; see the notes after them."], "reacting_bonds": {"site_and_mechanism": "at an OH bonded to one Hf, with that group's own hydrogen", "bonds_to_form": ["H124–Cl128", "B127–O121"], "bonds_to_break": ["O121–H124"], "bonds_free_to_break_or_stay": ["B127–Cl128"]}, "outcome": "Two saddles were found on the path. The path's largest rise is from the adsorbed complex to the products apart.", "values": [{"quantity": "barrier", "definition": "The energy of saddle 2 less that of the adsorbed complex. It's the path's largest rise from a minimum to a later saddle. The path itself starts 0.52 eV above the latter, and no barrier between those two was calculated. In RPBE, another of the path's saddles or minima gives a larger value, which is the one given.", "eV": {"r²SCAN+rVV10": 0.84, "HSE06-D3(BJ)": 0.86, "rev-vdW-DF2": 0.77, "RPBE": 0.54, "r²SCAN+rVV10 on a finer k-mesh": 0.84}, "agreement": "The slab's 3 methods with dispersion span 0.09 eV, or 11% of r²SCAN+rVV10's value.", "zero_point_term_to_add_eV": {"r²SCAN+rVV10": -0.11}}, {"quantity": "saddle's energy from the gas", "definition": "The energy of saddle 2 less that of the reactants apart. It's negative where the saddle lies below the gas's level. In RPBE, another of the path's saddles or minima gives a larger value, which is the one given.", "eV": {"r²SCAN+rVV10": -1.53, "HSE06-D3(BJ)": -1.63, "rev-vdW-DF2": -1.34, "RPBE": -0.3, "r²SCAN+rVV10 on a finer k-mesh": -1.53}, "agreement": "The slab's 3 methods with dispersion agree on the sign, and span 0.29 eV, or 19% of r²SCAN+rVV10's value. RPBE, without dispersion, has the same sign as r²SCAN+rVV10.", "zero_point_term_to_add_eV": {"r²SCAN+rVV10": -0.07}}, {"quantity": "reverse barrier, out of an earlier well", "definition": "The energy of saddle 1 less that of intermediate 1. It's the largest such rise on the way back from the path's end. Intermediate 1 comes before the step's own change is complete, and from the path's end back to it the largest rise is only 0.27 eV in r²SCAN+rVV10.", "eV": {"r²SCAN+rVV10": 0.39, "HSE06-D3(BJ)": 0.36, "rev-vdW-DF2": 0.36, "RPBE": 0.41, "r²SCAN+rVV10 on a finer k-mesh": 0.4}, "agreement": "The slab's 3 methods with dispersion span 0.03 eV, or 8% of r²SCAN+rVV10's value.", "zero_point_term_to_add_eV": {"r²SCAN+rVV10": 0.01}}, {"quantity": "largest rise", "definition": "Each method's own largest rise from one state to a later one, between the reactants and the products, among the states that it calculated. In r²SCAN+rVV10 it's from the adsorbed complex to the products apart.", "eV": {"r²SCAN+rVV10": 1.21, "HSE06-D3(BJ)": 1.26, "rev-vdW-DF2": 1.08, "RPBE": 0.54, "r²SCAN+rVV10 on a finer k-mesh": 1.21}, "agreement": "The slab's 3 methods with dispersion span 0.18 eV, or 15% of r²SCAN+rVV10's value.", "zero_point_term_to_add_eV": {"r²SCAN+rVV10": -0.15}}, {"quantity": "adsorption energy", "definition": "The energy of the adsorbed complex less that of the reactants apart. It's negative where the gas binds. The value includes a change of the surface's own, in which O115–H118 parted. Places near the reacting sites were searched, and DFT also began from the lowest pose of a separate search over the whole face.", "eV": {"r²SCAN+rVV10": -2.37, "HSE06-D3(BJ)": -2.48, "rev-vdW-DF2": -2.11, "RPBE": -0.84, "r²SCAN+rVV10 on a finer k-mesh": -2.38}, "agreement": "The slab's 3 methods with dispersion agree on the sign, and span 0.37 eV, or 16% of r²SCAN+rVV10's value. RPBE, without dispersion, has the same sign as r²SCAN+rVV10.", "zero_point_term_to_add_eV": {"r²SCAN+rVV10": 0.04}}, {"quantity": "reaction energy", "definition": "The energy of the products apart less that of the reactants apart. It's negative where the step releases energy. The surface after was relaxed from this path's end, and may not be in its lowest form.", "eV": {"r²SCAN+rVV10": -1.16, "HSE06-D3(BJ)": -1.23, "rev-vdW-DF2": -1.03, "RPBE": -0.54, "r²SCAN+rVV10 on a finer k-mesh": -1.16}, "agreement": "The slab's 3 methods with dispersion agree on the sign, and span 0.20 eV, or 17% of r²SCAN+rVV10's value. RPBE, without dispersion, has the same sign as r²SCAN+rVV10.", "zero_point_term_to_add_eV": {"r²SCAN+rVV10": -0.11}}, {"quantity": "reaction energy to the lowest product found", "definition": "The same equation's energy, to the lowest product of a separate search over sites and conformers, which a learned potential proposed and DFT relaxed. No path to that product was calculated. This case's series take this value. Its route or site, before it relaxed: at an O atom bonded to three Hf, with the proton of a neighbour, an OH bonded to one Hf. In it O109 is bonded to B127, Hf100, Hf107 and Hf97; O121 is bonded to B127 and Hf97; B127 is bonded to O121, O109, Cl130, Cl129 and Hf97.", "eV": {"r²SCAN+rVV10": -2.22, "HSE06-D3(BJ)": -2.4, "rev-vdW-DF2": -1.96, "RPBE": -1.02, "r²SCAN+rVV10 on a finer k-mesh": -2.22}, "agreement": "The slab's 3 methods with dispersion agree on the sign, and span 0.44 eV, or 20% of r²SCAN+rVV10's value. RPBE, without dispersion, has the same sign as r²SCAN+rVV10."}, {"quantity": "reaction energy before anything leaves", "definition": "The energy of the path's end less that of the reactants apart.", "eV": {"r²SCAN+rVV10": -1.8, "HSE06-D3(BJ)": -1.85, "rev-vdW-DF2": -1.59, "RPBE": -0.58, "r²SCAN+rVV10 on a finer k-mesh": -1.8}, "agreement": "The slab's 3 methods with dispersion agree on the sign, and span 0.26 eV, or 14% of r²SCAN+rVV10's value. RPBE, without dispersion, has the same sign as r²SCAN+rVV10.", "zero_point_term_to_add_eV": {"r²SCAN+rVV10": -0.05}}, {"quantity": "desorption energy of what leaves", "definition": "The energy of the products apart less that of the path's end. It includes the surface's relaxation afterwards, and no barrier to it was searched for.", "eV": {"r²SCAN+rVV10": 0.63, "HSE06-D3(BJ)": 0.62, "rev-vdW-DF2": 0.55, "RPBE": 0.04, "r²SCAN+rVV10 on a finer k-mesh": 0.63}, "agreement": "The slab's 3 methods with dispersion agree on the sign, and span 0.08 eV, or 13% of r²SCAN+rVV10's value. RPBE, without dispersion, has the same sign as r²SCAN+rVV10.", "zero_point_term_to_add_eV": {"r²SCAN+rVV10": -0.06}}], "rate_constants": {"about": "log₁₀ of rates in s⁻¹ over one saddle at one site, by harmonic transition-state theory. Each takes its method's energies, and r²SCAN+rVV10's quantum vibrations of the atoms that the zero-point terms cover, with those under 50 cm⁻¹ raised to that. The spread is that of the methods with dispersion. It isn't the whole error, since tunnelling, other paths, anharmonic motion and the other atoms' entropy are left out. None is given where a barrier is too low for the theory, or from a molecule that the method binds by under 3kT. They haven't been checked against measurements, and aren't rates of growth or etching.", "tables": [{"of": "From the adsorbed complex over saddle 2. The molecule can desorb instead, so this doesn't rank gases by how readily they react. In RPBE another saddle or minimum gives a larger rise, so there the step is probably slower. The products lie above this saddle, so the whole step can be far slower.", "rates": [{"celsius": 100, "log10_per_second": {"r²SCAN+rVV10": 3.2, "HSE06-D3(BJ)": 3.0, "rev-vdW-DF2": 4.3, "RPBE": 9.2}, "spread_in_decades": 1.3}, {"celsius": 200, "log10_per_second": {"r²SCAN+rVV10": 5.4, "HSE06-D3(BJ)": 5.2, "rev-vdW-DF2": 6.2, "RPBE": 10.1}, "spread_in_decades": 1.0}, {"celsius": 300, "log10_per_second": {"r²SCAN+rVV10": 6.8, "HSE06-D3(BJ)": 6.7, "rev-vdW-DF2": 7.5, "RPBE": 10.7}, "spread_in_decades": 0.8}, {"celsius": 400, "log10_per_second": {"r²SCAN+rVV10": 7.8, "HSE06-D3(BJ)": 7.7, "rev-vdW-DF2": 8.4, "RPBE": 11.1}, "spread_in_decades": 0.7}]}, {"of": "Backwards from intermediate 1 over saddle 1.", "rates": [{"celsius": 100, "log10_per_second": {"r²SCAN+rVV10": 7.0, "HSE06-D3(BJ)": 7.5, "rev-vdW-DF2": 7.5, "RPBE": null}, "spread_in_decades": 0.5}, {"celsius": 200, "log10_per_second": {"r²SCAN+rVV10": 8.2, "HSE06-D3(BJ)": 8.6, "rev-vdW-DF2": 8.6, "RPBE": null}, "spread_in_decades": 0.4}, {"celsius": 300, "log10_per_second": {"r²SCAN+rVV10": 9.0, "HSE06-D3(BJ)": 9.3, "rev-vdW-DF2": 9.3, "RPBE": null}, "spread_in_decades": 0.3}, {"celsius": 400, "log10_per_second": {"r²SCAN+rVV10": 9.5, "HSE06-D3(BJ)": 9.8, "rev-vdW-DF2": 9.8, "RPBE": null}, "spread_in_decades": 0.3}]}]}, "notes": ["Where two minima follow each other on the path, the saddle between them wasn't located. They can differ in conformation or in bonding.", "The first search's path had its top at -1.53 eV from the reactants apart in r²SCAN+rVV10, and a saddle at which none of the step's bonds was clearly changing. So the search was repeated from another seed. That gave a path whose saddles and end reach -1.53 eV, and whose last energy, with any further reactions, is -1.17 eV. It was less sound or not clearly better, so this record gives the first. The first's last energy is -1.16 eV.", "HSE06-D3(BJ)'s exact exchange is on VASP's coarser grid (PRECFOCK = Fast). "], "states": {"about": "All of these are r²SCAN+rVV10's, unless a key names another method. An atom's number is its place in the cell, and a bonded neighbour is any atom within about 1.3 times the sum of the covalent radii, which at a saddle can be a mere contact. Energies count from the surface before the step, with any arriving gas far away. An imaginary wavenumber is from DFT's curvature along a direction that the optimiser's model gave, so its size is roughly a lower limit. Stiff vibrations are the harmonic ones above 1300 cm⁻¹, of the atoms around the reacting bonds alone. A slab's gap and edges are those of the whole thin slab at its k-points, surface states and underside included, so they aren't the material's own. Where a molecule has no bound empty level, its LUMO is a state of its box. The dipole is the whole cell's, and is positive where its positive end is on top. Bader's charges are from VASP's smooth valence density, in basins that critic2 found, and in tests lay up to 0.23 e from those of our DFT code (about 6% of Si's, and 10% of H's). ", "in_order": [{"state": "the surface before the step", "is": "a minimum", "lengths_Å": {"O121–H124": 0.96}, "stiff_vibrations_per_cm": [3113, 3812], "bonded_neighbours_Å": {"O121": "H124 0.96, Hf97 2.04", "H124": "O121 0.96"}, "bader_charges_e": {"O121": -1.29, "H124": 0.61}, "gap_eV": {"r²SCAN+rVV10": 4.84, "HSE06-D3(BJ)": 5.93}, "band_edges_from_the_vacuum_eV": {"r²SCAN+rVV10": {"highest_filled": -7.02, "lowest_empty": -2.18}, "HSE06-D3(BJ)": {"highest_filled": -7.75, "lowest_empty": -1.82}}, "dipole_e_Å": 0.01}, {"state": "the arriving gas", "is": "a molecule of BCl₃", "lengths_Å": {"B127–Cl128": 1.74}, "bonded_neighbours_Å": {"B127": "Cl128 1.74, Cl129 1.74, Cl130 1.74", "Cl128": "B127 1.74"}, "bader_charges_e": {"B127": 2.09, "Cl128": -0.69}, "homo_lumo_gap_eV": {"r²SCAN+rVV10": 5.67, "HSE06-D3(BJ)": 6.54}}, {"state": "the adsorbed complex", "is": "a minimum off the path, the lowest that was found with the gas whole, which may lie at another site", "energy_eV": -2.37, "lengths_Å": {"B127–Cl128": 1.83, "B127–O115": 1.38, "Cl130–Hf108": 2.62}, "stiff_vibrations_per_cm": [1572, 3634, 3754], "bonded_neighbours_Å": {"Hf108": "O82 2.05, O95 2.08, O87 2.12, O110 2.14, O113 2.21, O115 2.22, Cl130 2.62", "O115": "B127 1.38, Hf92 2.13, Hf108 2.22", "B127": "O115 1.38, Cl128 1.83, Cl129 1.90, Cl130 2.05", "Cl128": "B127 1.83", "Cl130": "B127 2.05, Hf108 2.62"}, "bader_charges_e": {"Hf108": 2.64, "O115": -1.5, "B127": 2.12, "Cl128": -0.72, "Cl130": -0.66, "sum over the atoms from the gas": 0.04}, "gap_eV": {"r²SCAN+rVV10": 4.7, "HSE06-D3(BJ)": 5.78}, "dipole_e_Å": -0.31, "other_bonds_since_the_reactants": "Hf102–Cl129, Hf108–Cl130, O115–B127 and H118–O121 formed, and O115–H118 parted"}, {"state": "the path's start", "is": "a minimum", "energy_eV": -1.86, "lengths_Å": {"H124–Cl128": 2.7, "B127–O121": 1.47, "O121–H124": 0.98, "B127–Cl128": 1.87}, "other_bonds_since_the_reactants": "Hf101–Cl129 formed"}, {"state": "saddle 1", "is": "a saddle", "energy_eV": -1.59, "lengths_Å": {"H124–Cl128": 2.57, "B127–O121": 1.41, "O121–H124": 1.0, "B127–Cl128": 2.4}, "angles_deg": {"O121–H124–Cl128": 96, "B127–Cl128–H124": 47, "H124–O121–B127": 109, "Cl128–B127–O121": 93}, "stiff_vibrations_per_cm": [3110, 3690], "bonded_neighbours_Å": {"O121": "H124 1.00, B127 1.41, Hf97 2.31", "H124": "O121 1.00", "B127": "O121 1.41, Cl130 1.76, Cl129 1.79", "Cl128": "Hf107 2.65"}, "bader_charges_e": {"O121": -1.51, "H124": 0.69, "B127": 2.14, "Cl128": -0.66}, "gap_eV": {"r²SCAN+rVV10": 4.63, "HSE06-D3(BJ)": 5.62}, "dipole_e_Å": -0.4, "other_bonds_since_the_reactants": "Hf107–Cl128 formed"}, {"state": "intermediate 1", "is": "a minimum", "energy_eV": -1.98, "lengths_Å": {"H124–Cl128": 1.86, "B127–O121": 1.35, "O121–H124": 1.04, "B127–Cl128": 3.48}, "stiff_vibrations_per_cm": [1322, 2503, 3805], "bonded_neighbours_Å": {"O121": "H124 1.04, B127 1.35, Hf97 2.40", "H124": "O121 1.04", "B127": "O121 1.35, Cl130 1.74, Cl129 1.78", "Cl128": "Hf107 2.54"}, "bader_charges_e": {"O121": -1.49, "H124": 0.66, "B127": 2.19, "Cl128": -0.67}, "gap_eV": {"r²SCAN+rVV10": 4.63, "HSE06-D3(BJ)": 5.63}, "dipole_e_Å": -0.08, "other_bonds_since_the_reactants": "Hf101–Cl129 and Hf107–Cl128 formed"}, {"state": "intermediate 2", "is": "a minimum", "energy_eV": -1.9, "lengths_Å": {"H124–Cl128": 1.72, "B127–O121": 1.34, "O121–H124": 1.08, "B127–Cl128": 3.72}, "other_bonds_since_the_reactants": "Hf101–Cl129 and Hf107–Cl128 formed"}, {"state": "saddle 2", "is": "a saddle", "energy_eV": -1.53, "lengths_Å": {"H124–Cl128": 1.3, "B127–O121": 1.3, "O121–H124": 1.83, "B127–Cl128": 3.72}, "angles_deg": {"O121–H124–Cl128": 169, "B127–Cl128–H124": 24, "H124–O121–B127": 110, "Cl128–B127–O121": 53}, "stiff_vibrations_per_cm": [1430, 2609, 3750], "bonded_neighbours_Å": {"O121": "B127 1.30, Hf97 2.12", "H124": "Cl128 1.30", "B127": "O121 1.30, Cl130 1.78, Cl129 1.82", "Cl128": "H124 1.30"}, "bader_charges_e": {"O121": -1.5, "H124": 0.38, "B127": 2.17, "Cl128": -0.41}, "gap_eV": {"r²SCAN+rVV10": 4.8, "HSE06-D3(BJ)": 5.91}, "dipole_e_Å": -0.26, "other_bonds_since_the_reactants": "Hf101–Cl129 formed"}, {"state": "intermediate 3", "is": "a minimum", "energy_eV": -1.8, "lengths_Å": {"H124–Cl128": 1.33, "B127–O121": 1.3, "O121–H124": 1.79, "B127–Cl128": 3.83}, "other_bonds_since_the_reactants": "Hf100–Cl128 and Hf101–Cl129 formed"}, {"state": "the path's end", "is": "a minimum", "energy_eV": -1.8, "lengths_Å": {"H124–Cl128": 1.32, "B127–O121": 1.3, "O121–H124": 1.85, "B127–Cl128": 3.87}, "stiff_vibrations_per_cm": [1419, 2415, 3743], "bonded_neighbours_Å": {"O121": "B127 1.30, Hf97 2.16", "H124": "Cl128 1.32", "B127": "O121 1.30, Cl130 1.76, Cl129 1.83", "Cl128": "H124 1.32, Hf100 2.89"}, "bader_charges_e": {"O121": -1.5, "H124": 0.4, "B127": 2.17, "Cl128": -0.4}, "gap_eV": {"r²SCAN+rVV10": 4.8, "HSE06-D3(BJ)": 5.91}, "dipole_e_Å": -0.16, "other_bonds_since_the_reactants": "Hf100–Cl128 and Hf101–Cl129 formed"}, {"state": "the surface after the step", "is": "a minimum", "lengths_Å": {"B127–O121": 1.29}, "stiff_vibrations_per_cm": [1472, 3731], "bonded_neighbours_Å": {"O121": "B127 1.29, Hf97 2.09", "B127": "O121 1.29, Cl130 1.77, Cl129 1.84"}, "bader_charges_e": {"O121": -1.49, "B127": 2.16}, "gap_eV": {"r²SCAN+rVV10": 4.81, "HSE06-D3(BJ)": 5.92}, "band_edges_from_the_vacuum_eV": {"r²SCAN+rVV10": {"highest_filled": -7.27, "lowest_empty": -2.46}, "HSE06-D3(BJ)": {"highest_filled": -8.02, "lowest_empty": -2.1}}, "dipole_e_Å": -0.19, "other_bonds_since_the_reactants": "Hf101–Cl129 formed"}, {"state": "the leaving gas", "is": "a molecule of HCl", "lengths_Å": {"H124–Cl128": 1.28}, "stiff_vibrations_per_cm": [2971], "bonded_neighbours_Å": {"H124": "Cl128 1.28", "Cl128": "H124 1.28"}, "bader_charges_e": {"H124": 0.3, "Cl128": -0.3}, "homo_lumo_gap_eV": {"r²SCAN+rVV10": 7.79, "HSE06-D3(BJ)": 8.31}}]}, "structures": {"about": "Positions in Å of the reacting groups and the atoms that hold them, with the vacuum along +z. The slab is periodic in its plane, so two bonded atoms may be printed a cell apart. The minima and saddles are r²SCAN+rVV10's.", "the path's start": "Hf97 8.25 9.32 14.66; Hf100 10.75 6.88 14.79; Hf101 5.15 10.57 14.90; Hf107 11.26 10.85 15.08; O121 8.07 8.81 16.85; H124 9.02 8.64 16.99; B127 7.68 9.75 17.91; Cl128 8.84 11.21 17.79; Cl129 5.87 10.31 17.58; Cl130 7.73 8.97 19.55", "saddle 1": "Hf97 8.26 9.31 14.64; Hf100 10.77 6.85 14.78; Hf101 5.16 10.57 14.86; Hf107 11.23 10.88 15.21; O121 8.29 8.72 16.86; H124 9.27 8.57 16.74; B127 8.08 9.52 18.00; Cl128 10.01 10.88 17.56; Cl129 6.64 10.58 17.93; Cl130 8.52 8.87 19.58", "saddle 2": "Hf97 8.27 9.33 14.73; Hf100 10.75 6.89 14.81; Hf101 5.15 10.58 14.86; Hf107 11.28 10.84 15.06; O121 8.10 9.31 16.84; H124 9.66 9.04 17.76; B127 7.10 9.32 17.67; Cl128 10.69 9.02 18.56; Cl129 5.83 10.62 17.65; Cl130 6.83 8.07 18.91", "the path's end": "Hf97 8.27 9.34 14.71; Hf100 10.74 6.88 14.88; Hf101 5.15 10.57 14.88; Hf107 11.27 10.85 15.02; O121 8.15 9.13 16.86; H124 9.63 8.18 17.45; B127 7.46 9.60 17.86; Cl128 10.55 7.28 17.74; Cl129 5.85 10.44 17.66; Cl130 7.96 9.46 19.55"}, "notes_on_the_results": {"doubts": ["The path's start lies 0.52 eV above the adsorbed complex. No path up to it was converged, so a higher saddle may lie there. Or a much easier way may start from that complex.", "By the adsorbed complex, O115–H118 parted too. The equation doesn't show that, and the energies include it.", "At saddle 2 none of the step's own bonds is clearly forming or breaking: each is either well beyond a bond's length or little changed by the unstable mode, in which Cl128 moves most. So it's either a very loose saddle or that of another motion on the way, such as a group's turning. Values that rest on it are this path's, and a better path may lie lower.", "This path's product lies 1.1 eV above the lowest that was found in r²SCAN+rVV10, so the rise to it is this path's alone, and the step's may be far lower."]}, "run_times": ["search for the step's paths with the learned potential PET-MAD and D3(BJ), 2 runs (130 atoms): 5,505 to 6,458 s each on 16 vCPUs (AMD EPYC).", "first guesses at the step's saddles with the learned potential PET-MAD and D3(BJ), 2 runs (130 atoms): 519 to 574 s each on 16 vCPUs (AMD EPYC).", "searches for saddles and their ends with a learned potential, and not DFT, 6 runs (130 atoms): 13 to 242 s each on one shared H100.", "turning groups about their bonds, with no energies, 2 runs: 3 s each on 4 vCPUs (AMD EPYC).", "relaxations with a learned potential, and not DFT, 3 runs (128 to 130 atoms): 26 to 36 s each on one shared H100.", "checks of the proposed structures with the learned potential PET-MAD and D3(BJ), 3 runs (130 atoms): 46 to 664 s each on 8 vCPUs (AMD EPYC, Intel Xeon).", "r²SCAN+rVV10 relaxation in VASP, with the learned potential PET-MAD choosing the steps (126 atoms): 1,140 s on 16 vCPUs (Intel Xeon).", "r²SCAN+rVV10 single point in VASP, after a rough start in RPBE, 42 runs (126 to 130 atoms): 359 to 1,795 s each on 32 vCPUs (AMD EPYC, Intel Xeon).", "r²SCAN+rVV10 relaxation of a molecule in VASP, with the learned potential PET-MAD choosing the steps, 3 runs (2 to 4 atoms): 61 to 182 s each on 8 vCPUs (AMD EPYC).", "r²SCAN+rVV10 single point of a molecule in VASP, after a rough start in RPBE, 6 runs (2 to 4 atoms): 34 to 132 s each on 8 vCPUs (AMD EPYC, Intel Xeon).", "r²SCAN+rVV10 search for saddles and their ends in VASP, with the learned potential PET-MAD choosing the steps, 2 runs (130 atoms): 41,445 to 59,609 s each on 32 vCPUs (AMD EPYC).", "r²SCAN+rVV10 relaxation in VASP, with the learned potential PET-MAD choosing the steps, 14 runs (128 to 130 atoms): 518 to 3,222 s each on 32 vCPUs (AMD EPYC, Intel Xeon).", "search for the lowest product with the learned potential PET-MAD and D3(BJ) (130 atoms): 531 s on 16 vCPUs (AMD EPYC).", "rev-vdW-DF2 single point in VASP, after a rough start in RPBE, 14 runs (126 to 130 atoms): 316 to 1,273 s each on 16 vCPUs (AMD EPYC, Intel Xeon).", "RPBE single point in VASP, after a rough start in RPBE, 14 runs (126 to 130 atoms): 288 to 1,044 s each on 16 vCPUs (AMD EPYC, Intel Xeon).", "HSE06-D3(BJ) single point in VASP, after a rough start in RPBE, 14 runs (126 to 130 atoms): 1,100 to 2,153 s each on 32 vCPUs (AMD EPYC, Intel Xeon).", "rev-vdW-DF2 single point of a molecule in VASP, after a rough start in RPBE, 3 runs (2 to 4 atoms): 39 to 46 s each on 8 vCPUs (AMD EPYC, Intel Xeon).", "RPBE single point of a molecule in VASP, after a rough start in RPBE, 3 runs (2 to 4 atoms): 14 to 18 s each on 8 vCPUs (AMD EPYC, Intel Xeon).", "HSE06-D3(BJ) single point of a molecule in VASP, after a rough start in RPBE, 3 runs (2 to 4 atoms): 29 to 34 s each on 8 vCPUs (AMD EPYC, Intel Xeon).", "r²SCAN+rVV10 force constants by finite differences in VASP, 13 runs (126 to 130 atoms): 3,120 to 10,655 s each on 32 vCPUs (AMD EPYC, Intel Xeon).", "r²SCAN+rVV10 force constants by finite differences in VASP, 3 runs (2 to 4 atoms): 254 to 737 s each on 8 vCPUs (AMD EPYC, Intel Xeon)."]}